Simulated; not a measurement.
{"formula": "Ca3Pt2", "space_group": "R-3", "property": "Bader charges", "method": {"name": "r²SCAN, with Bader's analysis of the density", "program": "our DFT code", "known_error": "In our tests on over 100 crystals, our DFT code's and VASP's mean charges of an element differed by 0.01 e in the median, and by about 0.3 e at most, in perchlorates, where our DFT code's match a calculation with all the electrons."}, "notes": ["A Bader charge is not an oxidation state: in a salt it's usually smaller, and in an alloy it also counts how the atoms share the space.", "Our own script averages the atoms' charges, and gives any maximum of the density on a bond between two like atoms of a non-metal or metalloid to those atoms.", "Electrons between the atoms, as in an electride, count as an atom's unless the density has a maximum there.", "The values leave out spin–orbit coupling."], "structure": {"cell": {"a": 8.779, "c": 16.853}, "sites": [["Ca", "3a", 0, 0, 0], ["Ca", "6c", 0, 0, 0.2002], ["Ca", "18f", 0.0083, 0.2622, 0.594], ["Pt", "18f", 0.0194, 0.6124, 0.5666]], "relaxed_in": "r²SCAN", "starting_structure": "a calculated one from the Materials Project"}, "values": {"mean_charges_e": {"Ca": 1.31, "Pt": -1.97}, "mean_basin_volumes_Å3": {"Ca": 15.4, "Pt": 39.3}}, "ground_state": {"method": "r²SCAN", "program": "our DFT code", "energy_above_hull_meV_per_atom": 0, "magnetic_order": "none"}, "run_times": {"this_property": ["Our DFT code, r²SCAN single point with Bader charges (15 atoms, 324 k-points): 19 s on 16 vCPUs (AMD EPYC)."]}}